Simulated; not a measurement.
{"formula": "SrV2F6", "space_group": "P-31m", "property": "altermagnetism and spin splitting", "method": {"name": "r²SCAN+U (U = 1 eV on V)", "program": "dft", "known_error": "Its classing of a given order agreed with a second analysis for all 137 antiferromagnets in our tests, so it is as sure as the calculated order and structure."}, "notes": ["The remaining notes are on the crystal's structure and ground state.", "In our tests on five chlorides and bromides, the gap in r²SCAN with a U was up to 1.5 eV too narrow. We have tested no fluoride, whose gap may be several eV too narrow.", "r²SCAN+U can choose the wrong magnetic order, or give one to a crystal that really has none."], "values": {"is_altermagnet": false, "largest_spin_moment_within_a_sphere_μB": 2.27}, "structure": {"cell": {"a": 5.397, "c": 5.287}, "sites": [["Sr", "1a", 0, 0, 0], ["V", "2d", "1/3", "2/3", 0.5], ["F", "6k", 0.3543, 0, 0.2833]], "relaxed_in": "r²SCAN+U (U = 1 eV on V)", "starting_structure": "a calculated one from the Alexandria database"}, "ground_state": {"method": "r²SCAN+U", "program": "dft", "energy_above_hull_meV_per_atom": 28, "magnetic_order": "antiferromagnetic"}, "notes_on_the_results": {"notes": ["In the calculated order, spins are opposed in all of the V–V pairs at 3.12 Å. The real crystal's pattern can be another.", "It isn't an altermagnet, since an inversion takes one spin's atoms to the other's, which makes the two spins' bands the same at every k-point. None of the orders that were searched is one."]}}